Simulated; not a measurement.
{"formula": "Rb2NbCl6", "space_group": "I4/mmm", "property": "magnetic ordering temperature, exchange couplings and magnons", "method": {"name": "r²SCAN+rVV10 fit to collinear orders' energies, with a classical Monte Carlo", "program": "The DFT code and UppASD 6.0.2", "known_error": "On insulators in our tests, it came within a quarter of the measured ordering temperature for 8 of 17, and was mostly too high."}, "notes": ["The couplings are from the energies of collinear orders, with the relaxed crystal held. 10 runs were made, in cells of up to 36 atoms. The k-meshes have 24 to 42 points.", "The Curie–Weiss temperature is much rougher than an ordering temperature, and can have the wrong sign where couplings compete.", "A coupling's neighbours are the number of such pairs that an atom of its first site has, on average.", "With the same couplings, quantum spins S would have mean-field and Curie–Weiss temperatures (S + 1)/S times as large as these classical ones.", "The remaining notes are on the crystal's structure and ground state.", "Without a U, the gap in r²SCAN+rVV10 of a compound with moments on an open d shell can be several times too narrow.", "r²SCAN+rVV10 can choose the wrong magnetic order, or give one to a crystal that really has none."], "caution": "Some of these results are doubtful; see the notes after them.", "values": {"neel_temperature_K": 7.5, "mean_field_temperature_K": 18, "curie_weiss_temperature_K": -16, "model_keeps_the_order": true, "magnon_bandwidth_meV": 9.7, "fastest_magnon_speed_km_per_s": 7.1, "mean_spins_with_what_they_induce_μB": {"Nb": 1.0}, "chief_couplings": [{"pair": "Nb–Nb", "distance_Å": 6.97, "neighbours": 8, "spins": "half opposed", "J_meV": 0.06}, {"pair": "Nb–Nb", "distance_Å": 7.22, "neighbours": 4, "spins": "opposed", "J_meV": -1.15}]}, "structure": {"cell": {"a": 7.217, "c": 9.487}, "sites": [["Rb", "4d", 0, 0.5, 0.25], ["Nb", "2a", 0, 0, 0], ["Cl", "4e", 0, 0, 0.2507], ["Cl", "8h", 0.2393, 0.2393, 0]], "relaxed_in": "r²SCAN+rVV10", "starting_structure": "a calculated one from the Materials Project"}, "ground_state": {"method": "r²SCAN+rVV10", "program": "dft", "energy_above_hull_meV_per_atom": 0, "magnetic_order": "antiferromagnetic"}, "notes_on_the_results": {"notes": ["They are fitted to E = −Σ J e·e over pairs of unit vectors, so a positive J favours parallel spins. There are 2 couplings, out to 7.2 Å, which take in those of longer bonds. The fit misses the energies by 0.11 meV per spin, where those energies span 4.9 meV per spin. So large a misfit could hide weak couplings that matter, so the results are rough.", "All of one atom's couplings add up to: Nb +4.59 meV. In such a sum each counts as positive where it favours this order. In the model, parallel spins lie 4.3 meV per spin above this order, with the structure held.", "In the model this order is stable against every small turn, so no spiral, canting or other order lies lower.", "In one direction its order has next to no stiffness, since its layers or chains are hardly coupled or since couplings cancel, and a lone layer or chain of such spins never quite orders. So the Monte Carlo's figure is only an estimate: the temperature at which the order spreads across the finite sample that was simulated, or across one of its layers. Whether and where the real crystal orders would depend on its anisotropy and on quantum fluctuations, which are left out.", "The magnons are from linear spin-wave theory without anisotropy. The long waves' speed in the slowest direction couldn't be settled."]}, "run_times": {"this_property": ["r²SCAN+rVV10 single point, 8 runs (spin-polarised): from 8 s (18 atoms, 36 k-points) to 44 s (36 atoms, 24 k-points) on 16 vCPUs, summing to 2.7 min.", "r²SCAN+rVV10 single point, 2 runs (18 atoms, 36 k-points, spin-polarised): 14 to 18 s each on 4 vCPUs (AMD EPYC).", "UppASD, classical Heisenberg Monte Carlo temperature scan with the model's ground state and spin waves (2 spins and 12 couplings per cell, supercells of some thousands of spins): 53 s on 16 vCPUs (AMD EPYC).", "Together these used 59 vCPU-minutes."]}}